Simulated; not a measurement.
{"formula": "Sc2ZnAl3", "space_group": "P6_3/mmc", "property": "magnetic ground state among collinear orders", "method": {"name": "r²SCAN", "program": "dft", "known_error": "On metals with no moment on V to Ni or in an f shell in our tests, it told rightly whether a magnet has a net moment or is an antiferromagnet in 4 of 7, gave moments to 7 of 18 that have no magnetic order, and made weak magnets' moments several times too large. Its competing phases and elements may have used any of our builds. Put on one zero, their energies agreed within 0.13 meV per atom in nine of ten, but about one magnetic run in fifty ended in another state."}, "notes": ["The moments are spins alone, and a site's is that within a sphere whose radius is about 0.4 of its atom's shortest bond.", "The polarisation is averaged over about 0.1 eV."], "caution": "Some of these results are doubtful; see the notes after them.", "values": {"magnetic_order": "ferromagnetic", "kind_of_order_is_decided_in_this_method": false, "net_moment_μB_per_formula_unit": 0.63, "magnetisation_T": 0.069, "site_moments_μB": {"Sc": 0.18}, "spin_polarisation_at_fermi_level_percent": 12, "list_of_orders": [{"order": "parallel spins", "energy_meV_per_magnetic_atom": 0}, {"order": "no moments", "energy_meV_per_magnetic_atom": 1.1}]}, "structure": {"cell": {"a": 5.351, "c": 8.513}, "sites": [["Sc", "4f", "1/3", "2/3", 0.0691], ["Zn", "2a", 0, 0, 0], ["Al", "6h", 0.8297, 0.6594, 0.25]], "relaxed_in": "r²SCAN", "starting_structure": "a calculated one from the Alexandria database"}, "ground_state": {"method": "r²SCAN", "program": "dft", "energy_above_hull_meV_per_atom": 17}, "notes_on_the_results": {"notes": ["By their coarse meshes of k-points, the list's energies can be several meV off.", "Another structure of this formula, one built by analogy with a form of Zr₂ZnAl₃, in space group R-3m, lies 15 meV per atom below the crystal.", "The magnetic order is undecided, since the lowest states are too close to rank with confidence. One of them has no moments, and the values are for another. DFT often gives a metal weak moments that the real one lacks, so this one's may not be real.", "This is the lowest state found from ten collinear starts. The list's distances and energies, per Sc, are from rougher runs with fewer k-points, on the structure relaxed from parallel spins. With the two compared states relaxed and with the full k-points, the best other state lies 2.4 meV per Sc higher."]}}